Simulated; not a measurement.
{"title": "SnH₄(g) → SnH₃* + H*, at an adatom and the nearest rest atom (bare Si and bare Si) on Si(111)-2×2 with adatoms", "sort": "dissociative adsorption", "process": "epitaxy on Si from the vapour, or its doping, pretreatment or contamination", "equation": "SnH₄(g) → SnH₃* + H*", "surface": "Si(111)-2×2 with adatoms: one adatom over a second-layer atom (the T4 site) and one rest atom in each 2×2 unit, as a model of the clean face's larger reconstruction. It is clean. The site is an adatom and the nearest rest atom (Si and Si), which are bare. In the equation, * marks a group on the surface.", "molecules": ["stannane"], "series": [{"series": "dissociative adsorption, as the reaction changes (crystal: Si; face: (111)-2×2 with adatoms; cover of the other sites: none; at an adatom and the nearest rest atom (bare Si and bare Si))", "what_changes": "the reaction", "here": "SnH₄(g) → SnH₃* + H*"}, {"series": "dissociative adsorption, as the face changes (reaction: SnH₄(g) → SnH₃* + H*; crystal: Si; cover of the other sites: none)", "what_changes": "the face", "here": "(111)-2×2 with adatoms, at an adatom and the nearest rest atom (bare Si and bare Si)"}, {"series": "dissociative adsorption, as the crystal changes (reaction: SnH₄(g) → SnH₃* + H*; face: (111)-2×2 with adatoms; cover of the other sites: none; site: an adatom and the nearest rest atom)", "what_changes": "the crystal", "here": "Si, at an adatom and the nearest rest atom (bare Si and bare Si)"}], "method": {"slab": "The slab has 8 atomic layers, and was built at the bulk's r²SCAN+rVV10 lattice constants. Its lowest two layers are held, as is the underside's ending of H. The top's reconstruction and cover were chosen, and weren't tested against others. For this record DFT relaxed all but the 36 held atoms of the slab's 111 (Si₉₉H₁₂), in a periodic cell of 13.31 by 13.31 Å at 60° (1.54 nm²) that is 30 Å high.", "dft": "Plane-wave PAW DFT in our DFT code, with a cutoff of 510 eV (around which the plane waves fade out), a 2×2 mesh of k-points shifted from Γ by 0.5 and 0.5 of a step, Gaussian smearing of 0.02 eV and a dipole correction. Each gas is one molecule in a box, at the same cutoff. Structures were converged on r²SCAN+rVV10's own forces, to 0.03 eV/Å unless a doubt says otherwise, by our optimiser, in which a learned potential only chooses the next point. Each energy is then a single point with a search for lower electronic states, magnetic ones included. The values in HSE06-D3(BJ), rev-vdW-DF2 and RPBE are such single points on r²SCAN+rVV10's structures, and not those methods' own minima or saddles. RPBE has no dispersion term, so can put a state that dispersion binds, as it does a large adsorbed molecule, far too high.", "search": "Paths were searched with the potential PET-MAD (PET-MAD-S 1.6, learned from r²SCAN without spin), with D3(BJ) added. From 4 choices of reacting atoms it relaxed 103 poses with the bonds half made, tried to climb from 17 of them to saddles, and drove the bonds from 10 other starts, and found 11 paths, repeats included. The choices were of these sorts: SnH₃ goes to the Si adatom and H to the Si rest atom; SnH₃ goes to the Si rest atom and H to the Si adatom. 5 of the lowest paths were then tried in DFT. The record gives one that runs downhill from the gas if there is one, and otherwise the lowest, preferring those without side reactions. Each saddle has a negative curvature in DFT, and was followed down on both sides. A lower path, or another reaction altogether, may exist. Any barrier between the gas and the path's start wasn't searched for in DFT.", "zero_point_terms": "They are harmonic, from the vibrations of 16 atoms at and around the reacting bonds, with all the others held. Each is for r²SCAN+rVV10's own states, and needn't suit a method whose value is between others.", "warnings": "The optimiser's points go through the program's interface for dynamics, which can warn of a trajectory's energy whenever the search jumps to an unrelated structure. A real change of electronic state at a given structure shows against its single point, and is then listed as a doubt."}, "known_errors": ["This sort of step missed our check against measurements. Against 3 measured activation energies of hydrides' and HCl's sticking on Si(001) and Ge(001), with zero-point terms added and the lowest of our mechanisms for each, r²SCAN+rVV10 was off by 0.33 eV on average (98% of their mean size), and too low in each. On the same structures the error was 0.26 eV (77%) in HSE06-D3(BJ), 0.21 eV (62%) in rev-vdW-DF2, 0.19 eV (57%) in RPBE. An apparent activation energy of sticking is only a rough measure of the saddle's energy from the gas.", "In 94 random steps of this kind, a second search with two to four times the tries found a path more than 0.1 eV lower, or one with no barrier, in 6, where barriers averaged 1.0 eV. Six slower ones hadn't ended, and neither search can find a mechanism that wasn't among its routes.", "On our structures, mostly of non-metals, VASP's single points repeated 133 of r²SCAN+rVV10's barriers to 0.008 eV on average (1% of their mean size), and 159 reaction energies to 0.012 eV (1%). A finer k-mesh moved such values by under 0.01 eV on average (under 1%), and by 0.17 eV at most.", "Energies are electronic ones, extrapolated to no smearing, with no zero-point, thermal or entropy terms and no spin–orbit coupling. They hold for this slab and coverage, and the slab's size wasn't varied for this case."], "doubts": ["Some of these results are doubtful; see the notes after them."], "reacting_bonds": {"site_and_mechanism": "SnH₃ goes to the Si adatom and H to the Si rest atom", "bonds_to_form": ["Sn112–Si110", "H113–Si3"], "bonds_to_break": ["Sn112–H113"], "bonds_free_to_break_or_stay": ["Si110–Si4"]}, "outcome": "One saddle was found on the path.", "values": [{"quantity": "barrier", "definition": "The energy of the saddle less that of the path's start.", "eV": {"r²SCAN+rVV10": 0.11, "HSE06-D3(BJ)": 0.1, "rev-vdW-DF2": 0.13, "RPBE": 0.08}, "agreement": "The slab's 3 methods with dispersion span 0.03 eV, or 27% of r²SCAN+rVV10's value.", "zero_point_term_to_add_eV": {"r²SCAN+rVV10": -0.04}}, {"quantity": "saddle's energy from the gas", "definition": "The energy of the saddle less that of the reactants apart. It's negative where the saddle lies below the gas's level.", "eV": {"r²SCAN+rVV10": -0.17, "HSE06-D3(BJ)": -0.33, "rev-vdW-DF2": -0.15, "RPBE": 0.18}, "agreement": "The slab's 3 methods with dispersion agree on the sign, and span 0.18 eV, or 106% of r²SCAN+rVV10's value. RPBE, without dispersion, has the opposite sign to r²SCAN+rVV10.", "zero_point_term_to_add_eV": {"r²SCAN+rVV10": -0.02}}, {"quantity": "reverse barrier, with further reactions", "definition": "The energy of the saddle less that of the path's end. It isn't that of the equation as written, since other bonds have changed too (in the path's end, Si110–H115 formed, and Sn112–H115 parted).", "eV": {"r²SCAN+rVV10": 1.05, "HSE06-D3(BJ)": 1.09, "rev-vdW-DF2": 1.0, "RPBE": 1.02}, "agreement": "The slab's 3 methods with dispersion span 0.09 eV, or 9% of r²SCAN+rVV10's value.", "zero_point_term_to_add_eV": {"r²SCAN+rVV10": -0.07}}, {"quantity": "largest rise", "definition": "Each method's own largest rise from one state to a later one, between the reactants and the products, among the states that it calculated. In r²SCAN+rVV10 it's from the path's start to the saddle.", "eV": {"r²SCAN+rVV10": 0.11, "HSE06-D3(BJ)": 0.1, "rev-vdW-DF2": 0.13, "RPBE": 0.18}, "agreement": "The slab's 3 methods with dispersion span 0.03 eV, or 27% of r²SCAN+rVV10's value.", "zero_point_term_to_add_eV": {"r²SCAN+rVV10": -0.04}}, {"quantity": "adsorption energy", "definition": "The energy of the path's start less that of the reactants apart. It's negative where the gas binds, before it reacts. Only places near the reacting sites were searched.", "eV": {"r²SCAN+rVV10": -0.28, "HSE06-D3(BJ)": -0.43, "rev-vdW-DF2": -0.29, "RPBE": 0.1}, "agreement": "The slab's 3 methods with dispersion agree on the sign, and span 0.15 eV, or 54% of r²SCAN+rVV10's value. RPBE, without dispersion, has the opposite sign to r²SCAN+rVV10.", "zero_point_term_to_add_eV": {"r²SCAN+rVV10": 0.02}}, {"quantity": "reaction energy, with further reactions", "definition": "The energy of the path's end less that of the reactants apart. It's negative where the step releases energy. The product is the minimum in which this path ends, and may not be the lowest. It isn't that of the equation as written, since other bonds have changed too (in the path's end, Si110–H115 formed, and Sn112–H115 parted).", "eV": {"r²SCAN+rVV10": -1.22, "HSE06-D3(BJ)": -1.42, "rev-vdW-DF2": -1.15, "RPBE": -0.84}, "agreement": "The slab's 3 methods with dispersion agree on the sign, and span 0.27 eV, or 22% of r²SCAN+rVV10's value. RPBE, without dispersion, has the same sign as r²SCAN+rVV10.", "zero_point_term_to_add_eV": {"r²SCAN+rVV10": 0.05}}, {"quantity": "reaction energy to the lowest product found", "definition": "The same equation's energy, to the lowest product of a separate search over sites and conformers, which a learned potential proposed and DFT relaxed. No path to that product was calculated. This case's series take this value. Its route or site, before it relaxed: SnH₃ goes to the Si rest atom and H to the Si adatom. In it Si3 is bonded to Si15, Si17, Si14 and Sn112; Si4 is bonded to Si16, Si13, Si18 and Si110; Si110 is bonded to H113, Si2, Si6, Si4 and Si16; Sn112 is bonded to H114, H115, H116 and Si3; H113 is bonded to Si110.", "eV": {"r²SCAN+rVV10": -2.26, "HSE06-D3(BJ)": -2.5, "rev-vdW-DF2": -2.03, "RPBE": -1.62}, "agreement": "The slab's 3 methods with dispersion agree on the sign, and span 0.47 eV, or 21% of r²SCAN+rVV10's value. RPBE, without dispersion, has the same sign as r²SCAN+rVV10."}], "rate_constants": {"about": "log₁₀ of rates in s⁻¹ over one saddle at one site, by harmonic transition-state theory. Each takes its method's energies, and r²SCAN+rVV10's quantum vibrations of the atoms that the zero-point terms cover, with those under 50 cm⁻¹ raised to that. The spread is that of the methods with dispersion. It isn't the whole error, since tunnelling, other paths, anharmonic motion and the other atoms' entropy are left out. None is given where a barrier is too low for the theory, or from a molecule that the method binds by under 3kT. They haven't been checked against measurements, and aren't rates of growth or etching.", "tables": [{"of": "From the gas over the saddle. It's for a free site and an ideal gas at 1 Torr, and holds while adsorbed molecules mostly desorb again. None is given where they would mostly fill the site.", "rates": [{"celsius": 400, "log10_per_second": {"r²SCAN+rVV10": 3.3, "HSE06-D3(BJ)": 4.5, "rev-vdW-DF2": 3.2, "RPBE": 0.7}, "spread_in_decades": 1.3}, {"celsius": 600, "log10_per_second": {"r²SCAN+rVV10": 3.1, "HSE06-D3(BJ)": 4.0, "rev-vdW-DF2": 3.0, "RPBE": 1.1}, "spread_in_decades": 1.0}, {"celsius": 800, "log10_per_second": {"r²SCAN+rVV10": 3.1, "HSE06-D3(BJ)": 3.8, "rev-vdW-DF2": 3.0, "RPBE": 1.4}, "spread_in_decades": 0.8}, {"celsius": 1000, "log10_per_second": {"r²SCAN+rVV10": 3.1, "HSE06-D3(BJ)": 3.7, "rev-vdW-DF2": 3.0, "RPBE": 1.7}, "spread_in_decades": 0.7}]}, {"of": "From the path's start over the saddle. The molecule can desorb instead, so this doesn't rank gases by how readily they react.", "rates": [{"celsius": 400, "log10_per_second": {"r²SCAN+rVV10": 10.7, "HSE06-D3(BJ)": 10.8, "rev-vdW-DF2": 10.6, "RPBE": null}, "spread_in_decades": 0.2}, {"celsius": 600, "log10_per_second": {"r²SCAN+rVV10": 10.8, "HSE06-D3(BJ)": 10.9, "rev-vdW-DF2": 10.7, "RPBE": null}, "spread_in_decades": 0.2}, {"celsius": 800, "log10_per_second": {"r²SCAN+rVV10": null, "HSE06-D3(BJ)": 11.0, "rev-vdW-DF2": null, "RPBE": null}}, {"celsius": 1000, "log10_per_second": {"r²SCAN+rVV10": null, "HSE06-D3(BJ)": 11.0, "rev-vdW-DF2": null, "RPBE": null}}]}]}, "notes": ["Where two minima follow each other on the path, the saddle between them wasn't located. They can differ in conformation or in bonding."], "states": {"about": "All of these are r²SCAN+rVV10's, unless a key names another method. An atom's number is its place in the cell, and a bonded neighbour is any atom within about 1.3 times the sum of the covalent radii, which at a saddle can be a mere contact. Energies count from the surface before the step, with any arriving gas far away. An imaginary wavenumber is from DFT's curvature along a direction that the optimiser's model gave, so its size is a lower limit. Stiff vibrations are the harmonic ones above 1300 cm⁻¹, of the atoms around the reacting bonds alone. Bader's charges are left out where their basins were doubtful, and on a slab with covalent bonds between like atoms, where their signs can mislead. Löwdin's are on another scale, and are too positive by the electrons that their orbitals miss, as their mean shows. A slab's gap and edges are those of the whole thin slab at its k-points, surface states and underside included, so they aren't the material's own. Those points omit Γ, so they can overstate even the slab's gap, and serve only to compare states. Where a molecule has no bound empty level, its LUMO is a state of its box. The dipole is the whole cell's, and is positive where its positive end is on top.", "in_order": [{"state": "the surface before the step", "is": "a minimum", "lengths_Å": {"Si110–Si4": 2.47}, "bonded_neighbours_Å": {"Si3": "Si15 2.35, Si17 2.35, Si14 2.35", "Si4": "Si16 2.39, Si13 2.40, Si18 2.40, Si110 2.47", "Si110": "Si16 2.40, Si2 2.46, Si4 2.47, Si6 2.47"}, "loewdin_charges_e": {"Si3": -0.18, "Si4": 0.07, "Si110": 0.15, "mean of all atoms": 0.04}, "gap_eV": {"r²SCAN+rVV10": 0.8, "HSE06-D3(BJ)": 1.12}, "band_edges_from_the_vacuum_eV": {"r²SCAN+rVV10": {"highest_filled": -5.12, "lowest_empty": -4.32}, "HSE06-D3(BJ)": {"highest_filled": -5.25, "lowest_empty": -4.12}}, "dipole_e_Å": -0.23}, {"state": "the arriving gas", "is": "a molecule of SnH₄", "lengths_Å": {"Sn112–H113": 1.7}, "stiff_vibrations_per_cm": [1944, 1950, 1950, 1950], "bonded_neighbours_Å": {"Sn112": "H113 1.70, H115 1.70, H116 1.71, H114 1.71", "H113": "Sn112 1.70"}, "loewdin_charges_e": {"Sn112": 0.6, "H113": -0.1, "mean of all atoms": 0.04}, "homo_lumo_gap_eV": {"r²SCAN+rVV10": 7.91, "HSE06-D3(BJ)": 8.1}}, {"state": "the path's start", "is": "a minimum", "energy_eV": -0.28, "lengths_Å": {"Sn112–Si110": 4.6, "H113–Si3": 4.03, "Sn112–H113": 1.72, "Si110–Si4": 2.47}, "stiff_vibrations_per_cm": [1891, 1931, 1939, 1944], "bonded_neighbours_Å": {"Si3": "Si17 2.35, Si15 2.36, Si14 2.36", "Si4": "Si16 2.39, Si13 2.40, Si18 2.40, Si110 2.47", "Si110": "Si16 2.41, Si2 2.46, Si6 2.47, Si4 2.47", "Sn112": "H115 1.70, H114 1.71, H116 1.71, H113 1.72", "H113": "Sn112 1.72"}, "loewdin_charges_e": {"Si3": -0.19, "Si4": 0.07, "Si110": 0.14, "Sn112": 0.59, "H113": -0.13, "mean of all atoms": 0.04}, "gap_eV": {"r²SCAN+rVV10": 0.79, "HSE06-D3(BJ)": 1.11}, "dipole_e_Å": -0.18}, {"state": "intermediate 1", "is": "a minimum", "energy_eV": -0.21, "lengths_Å": {"Sn112–Si110": 3.51, "H113–Si3": 3.59, "Sn112–H113": 1.7, "Si110–Si4": 2.46}}, {"state": "the saddle", "is": "a saddle", "energy_eV": -0.17, "lengths_Å": {"Sn112–Si110": 3.31, "H113–Si3": 2.3, "Sn112–H113": 1.78, "Si110–Si4": 2.47}, "angles_deg": {"H113–Sn112–Si110": 80, "Si4–Si110–Sn112": 162, "Sn112–H113–Si3": 169}, "imaginary_wavenumber_per_cm": 35, "stiff_vibrations_per_cm": [1379, 1877, 1901], "bonded_neighbours_Å": {"Si3": "Si15 2.34, Si14 2.35, Si17 2.35", "Si4": "Si16 2.40, Si18 2.41, Si13 2.41, Si110 2.47", "Si110": "H115 1.79, Si6 2.43, Si2 2.44, Si4 2.47, Si16 2.49", "Sn112": "H116 1.72, H114 1.72, H113 1.78, H115 1.85", "H113": "Sn112 1.78"}, "loewdin_charges_e": {"Si3": -0.17, "Si4": 0.07, "Si110": 0.17, "Sn112": 0.66, "H113": -0.06, "mean of all atoms": 0.04}, "gap_eV": {"r²SCAN+rVV10": 0.73, "HSE06-D3(BJ)": 1.03}, "dipole_e_Å": 0.16, "other_bonds_since_the_reactants": "Si110–H115 formed"}, {"state": "the path's end", "is": "a minimum", "energy_eV": -1.22, "lengths_Å": {"Sn112–Si110": 3.0, "H113–Si3": 1.49, "Sn112–H113": 3.6, "Si110–Si4": 2.48}, "stiff_vibrations_per_cm": [1719, 1729, 1777, 2172], "bonded_neighbours_Å": {"Si3": "H113 1.49, Si15 2.33, Si14 2.34, Si17 2.34", "Si4": "Si16 2.37, Si13 2.42, Si18 2.42, Si110 2.48", "Si110": "H115 1.56, Si6 2.43, Si2 2.44, Si4 2.48, Si16 2.64, Sn112 3.00", "Sn112": "H114 1.77, H116 1.77, H115 2.10, Si110 3.00", "H113": "Si3 1.49"}, "loewdin_charges_e": {"Si3": 0.16, "Si4": 0.02, "Si110": 0.22, "Sn112": 0.21, "H113": -0.03, "mean of all atoms": 0.04}, "gap_eV": {"r²SCAN+rVV10": 0.73, "HSE06-D3(BJ)": 1.04}, "dipole_e_Å": -0.42, "other_bonds_since_the_reactants": "Si110–H115 formed, and Sn112–H115 parted"}]}, "structures": {"about": "Positions in Å of the reacting groups and the atoms that hold them, with the vacuum along +z. The slab is periodic in its plane, so two bonded atoms may be printed a cell apart. The minima and saddles are r²SCAN+rVV10's.", "the path's start": "Si2 8.93 0.10 17.57; Si3 5.55 1.94 18.17; Si4 12.09 1.93 17.57; Si6 8.93 3.75 17.56; Si13 13.24 -0.12 17.06; Si14 6.59 0.13 17.06; Si15 3.47 1.93 17.06; Si16 9.99 1.93 16.44; Si17 6.58 3.73 17.04; Si18 13.24 3.97 17.06; Si110 9.98 1.93 18.85; Sn112 7.03 4.42 21.36; H113 7.37 5.13 19.83; H114 5.34 4.33 21.58; H115 7.73 2.86 21.42; H116 7.72 5.41 22.57", "the saddle": "Si2 8.95 0.14 17.59; Si3 5.53 1.92 18.10; Si4 12.06 1.93 17.57; Si6 8.95 3.71 17.59; Si13 13.23 -0.12 17.06; Si14 6.60 0.11 17.06; Si15 3.43 1.93 17.05; Si16 9.97 1.93 16.40; Si17 6.60 3.74 17.05; Si18 13.23 3.97 17.06; Si110 9.97 1.93 18.89; Sn112 7.85 2.17 21.42; H113 6.69 2.01 20.08; H114 7.82 0.99 22.66; H115 9.50 1.94 20.62; H116 8.00 3.73 22.14", "the path's end": "Si2 9.01 0.17 17.64; Si3 5.54 1.92 17.77; Si4 12.00 1.93 17.63; Si6 9.01 3.68 17.63; Si13 13.20 -0.10 17.08; Si14 6.68 0.02 17.03; Si15 3.34 1.92 17.00; Si16 9.99 1.92 16.39; Si17 6.68 3.83 17.04; Si18 13.20 3.95 17.08; Si110 9.96 1.93 19.03; Sn112 8.29 2.44 21.47; H113 5.50 1.92 19.26; H114 9.13 1.55 22.75; H115 10.13 1.95 20.57; H116 9.15 3.95 21.81"}, "notes_on_the_results": {"doubts": ["At the path's end one of a fragment's own H atoms bridges to its site. The equation's product has no such bridge, and the way on to it wasn't calculated.", "By the path's end, Si110–H115 formed, and Sn112–H115 parted too. The equation doesn't show that, and the energies include it.", "Another proposed path, which might be lower, came to nothing in DFT. A fragment took another site first.", "One of the potential's lowest adsorbed complexes reacted as DFT relaxed it, by this step or another, so there may be a way with no barrier, or a deeper well before the saddle."]}, "run_times": ["relaxations with the learned potential PET-MAD and D3(BJ) (111 atoms): 31 s on 8 vCPUs (AMD EPYC).", "search for the step's paths with the learned potential PET-MAD and D3(BJ) (116 atoms): 2,214 s on 16 vCPUs (AMD EPYC).", "r²SCAN+rVV10 relaxation in our DFT code, with the learned potential PET-MAD choosing the steps, 7 runs (111 to 116 atoms): 46 to 602 s each on 16 vCPUs (AMD EPYC, Intel Xeon).", "r²SCAN+rVV10 single point in our DFT code, with a search for lower electronic states, 11 runs (111 to 116 atoms): 122 to 204 s each on 16 vCPUs (AMD EPYC).", "r²SCAN+rVV10 relaxation of a molecule in our DFT code, with the learned potential PET-MAD choosing the steps (5 atoms): 16 s on 8 vCPUs (AMD EPYC).", "r²SCAN+rVV10 single point of a molecule in our DFT code, with a search for lower electronic states (5 atoms): 17 s on 8 vCPUs (AMD EPYC).", "r²SCAN+rVV10 search for saddles and their ends in our DFT code, with the learned potential PET-MAD choosing the steps (116 atoms): 4,620 s on 16 vCPUs (AMD EPYC).", "rev-vdW-DF2 single point of a molecule in our DFT code, with a search for lower electronic states (5 atoms): 12 s on 8 vCPUs (AMD EPYC).", "RPBE single point of a molecule in our DFT code, with a search for lower electronic states (5 atoms): 8 s on 8 vCPUs (AMD EPYC).", "HSE06-D3(BJ) single point of a molecule in our DFT code, with a search for lower electronic states (5 atoms): 15 s on 8 vCPUs (AMD EPYC).", "rev-vdW-DF2 single point in our DFT code, with a search for lower electronic states, 2 runs (111 to 116 atoms): 88 to 125 s each on 16 vCPUs (AMD EPYC).", "RPBE single point in our DFT code, with a search for lower electronic states, 2 runs (111 to 116 atoms): 73 to 127 s each on 16 vCPUs (AMD EPYC, Intel Xeon).", "HSE06-D3(BJ) single point in our DFT code, with a search for lower electronic states, 2 runs (111 to 116 atoms): 20 to 25 s each on one H200.", "rev-vdW-DF2 single points on 3 structures in our DFT code, with a search for lower electronic states (116 atoms): 257 s on 16 vCPUs (AMD EPYC).", "RPBE single points on 3 structures in our DFT code, with a search for lower electronic states (116 atoms): 283 s on 16 vCPUs (AMD EPYC).", "HSE06-D3(BJ) single points on 3 structures in our DFT code, with a search for lower electronic states (116 atoms): 71 s on one H200.", "r²SCAN+rVV10 force constants by finite differences in our DFT code, 4 runs (111 to 116 atoms): 560 to 1,213 s each on 16 vCPUs (AMD EPYC).", "r²SCAN+rVV10 force constants by finite differences in our DFT code (5 atoms): 55 s on 8 vCPUs (AMD EPYC).", "search for the lowest product with the learned potential PET-MAD and D3(BJ) (116 atoms): 368 s on 16 vCPUs (AMD EPYC)."]}